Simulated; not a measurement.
{"material": "MoNi₄ on 3C-SiC(001)", "family": "contacts to silicon carbide", "design": {"semiconductor": "3C-SiC", "face": "(001)", "contact": "MoNi4"}, "name": "MoNi₄ on 3C-SiC(001)", "semiconductor": "3C-SiC", "semiconductor_face": "(001)", "contact": "MoNi4", "contact_structure": "relaxed from COD 1523776", "contact_space_group": "I4/m", "spin": "none, so any magnetic order is left out", "terminating_element": null, "segregated_element": null, "method": "Periodic cells of alternating semiconductor and contact, each with two interfaces and its own orientation of the contact, which takes the strain. The learned potential PET-MAD chose each cell's endings and arrangement. Our DFT code then relaxed all but the semiconductor's middle in r²SCAN (PAW, 480 eV). A barrier joins r²SCAN's Fermi level to the bulk's HSE06 band edges through the electrostatic potential in that middle, with spin–orbit coupling in the valence edge. It and the interface energy are means of the cell's two interfaces. The interface energy is against the bulk semiconductor and the strained contact, whose strain energy is the learned potential's, at the chemical potentials given, which are in the middle of any range that is left free, and against the pure element for any added atoms. That with no reservoir has each cell at the potentials that favour it least, of those that the two crystals allow. A relaxation has settled once its forces are under 0.12 eV/Å and the next step promises under 0.03 eV, or once they are under 0.35 eV/Å and two steps have gained under 0.03 eV.", "check_against_measurements": {"summary": "This method failed its comparison with measurements on such contacts. Against 8 published barriers of cleanly laid or reacted contacts on bare 6H-SiC, it was 0.39 eV off (root mean square), and 0.18 eV too high on average. Seven more, on oxygen-covered 3C-SiC, were 0.71 eV too low. Over all 15, the difference between two contacts was 0.51 eV off, which is worse than the 0.41 eV of predicting none, and had the right sign in only 12 of 23 pairs that differ by 0.2 eV or more. Most compounds, and interface energies, are unchecked. The calculated gaps are 0.11 to 0.14 eV under the measured ones in Hara's thesis (Kyoto University). So these values are this method's, and aren't known to be a real contact's.", "properties": {}}, "notes": ["every interface is clean and at 0 K; the search lets the outer 3 to 4 Å of each crystal mix, which for a reactive metal can take up most or all of the contact, as that may be only 11 Å thick", "the search is short and can miss the lowest arrangement, and the barriers have no image lowering or band bending", "the k-mesh is shifted to leave out the zone's centre, so states at a band's very edge aren't sampled; a negative barrier means that the Fermi level lies in the band, and its size is rough", "VASP supplied the band edges' small steps from the k-mesh to the true extrema, and the spin–orbit shift"], "electron_barrier_eV": 0.7, "hole_barrier_eV": 1.52, "hse06_band_gap_eV": 2.22, "interface_energy_J_per_m2": 1.16, "interface_energy_with_no_reservoir_J_per_m2": 1.53, "values_are": "means over the cells", "cells_without_a_result": 0, "barrier_standard_error_eV": 0.19, "barrier_standard_error_is": "from the 0.27 eV by which such a contact's cells usually scatter", "chemical_potentials_against_the_elements_eV": {"Si": -0.36, "C": -0.36, "Mo": -0.09, "Ni": -0.02}, "cells": [{"contact_face": "(121)", "contact_strains_percent": [4.0, -0.6], "area_angstrom2": 56.9, "formula": "C60Mo14Ni55Si67", "electron_barrier_eV": 0.65, "hole_barrier_eV": 1.57, "interface_energy_J_per_m2": 1.09, "k_mesh": [4, 4, 1], "largest_force_eV_per_angstrom": 0.088, "relaxation_settled": true, "thickest_mixed_layer_angstrom": 0.4, "contact_atoms": 69, "contact_atoms_over_3.6_angstrom_from_the_semiconductors": 45, "structure_from_the_learned_potential": {"lattice_angstrom": [[3.079, 6.157, 0.0], [-6.157, 6.157, 0.0], [-3.176, -0.399, 38.008]], "species": ["Ni", "Ni", "Ni", "Ni", "Mo", "Mo", "Ni", "Ni", "Ni", "Ni", "Mo", "Mo", "Ni", "Ni", "Ni", "Ni", "Ni", "Ni", "Ni", "Ni", "Si", "Si", "Si", "Si", "Si", "Si", "C", "C", "C", "C", "C", "C", "Si", "Si", "Si", "Si", "Si", "Si", "C", "C", "C", "C", "C", "C", "Si", "Si", "Si", "Si", "Si", "Si", "C", "C", "C", "C", "C", "C", "Si", "Si", "Si", "Si", "Si", "Si", "C", "C", "C", "C", "C", "C", "Si", "Si", "Si", "Si", "Si", "Si", "C", "C", "C", "C", "C", "C", "Si", "Si", "Si", "Si", "Si", "Si", "C", "C", "C", "C", "C", "C", "Si", "Si", "Si", "Si", "Si", "Si", "C", "C", "C", "C", "C", "C", "Si", "Si", "Si", "Si", "Si", "Si", "C", "C", "C", "C", "C", "C", "Si", "Si", "Si", "Si", "Si", "Si", "C", "C", "C", "C", "C", "C", "Si", "Si", "Si", "Si", "Si", "Si", "C", "C", "C", "C", "C", "C", "Si", "Si", "Si", "Si", "Si", "Si", "Ni", "Ni", "Ni", "Ni", "Ni", "Ni", "Ni", "Mo", "Mo", "Si", "Ni", "Ni", "Ni", "Ni", "Ni", "Mo", "Ni", "Ni", "Ni", "Mo", "Ni", "Ni", "Ni", "Ni", "Mo", "Mo", "Ni", "Ni", "Ni", "Ni", "Ni", "Ni", "Ni", "Ni", "Mo", "Mo", "Ni", "Ni", "Ni", "Ni", "Ni", "Ni", "Ni", "Ni", "Mo", "Mo", "Ni", "Ni", "Ni", "Ni"], "cartesian_positions_angstrom": [[-1.934, 10.879, -14.402], [1.144, 7.799, -14.403], [-3.808, 9.002, -14.358], [-0.728, 5.923, -14.36], [0.518, 1.017, -14.36], [-2.56, 4.096, -14.36], [-3.188, 6.574, -14.334], [-0.11, 3.494, -14.336], [1.692, 5.328, -14.335], [-1.387, 8.407, -14.334], [-3.328, 10.464, -12.418], [-0.25, 7.385, -12.418], [0.902, 2.435, -12.337], [-2.176, 5.514, -12.337], [-4.585, 6.139, -12.304], [-1.506, 3.06, -12.304], [2.177, 6.747, -12.307], [-0.902, 9.826, -12.307], [-2.81, 7.953, -12.14], [0.268, 4.874, -12.141], [-4.421, 7.714, -10.442], [-1.342, 4.635, -10.442], [-1.768, 10.763, -10.378], [1.31, 7.685, -10.378], [-1.5, 7.707, -10.3], [1.578, 4.628, -10.3], [-1.536, 3.092, -9.309], [-4.614, 6.171, -9.309], [-4.617, 9.21, -9.247], [-1.538, 6.131, -9.248], [-1.545, 9.262, -9.228], [1.534, 6.183, -9.228], [-0.003, 3.062, -8.186], [-3.081, 6.141, -8.187], [-3.073, 3.106, -8.18], [0.006, 0.028, -8.181], [-3.082, 9.236, -8.149], [-0.004, 6.157, -8.15], [-3.078, 10.792, -7.087], [-3.081, 7.684, -7.086], [-0.002, 4.606, -7.085], [0.001, 7.712, -7.087], [-0.001, 1.545, -7.078], [-3.08, 4.624, -7.078], [1.539, 4.62, -5.993], [-1.54, 7.699, -5.993], [-4.617, 7.697, -5.989], [-1.542, 1.543, -5.99], [-4.62, 4.62, -5.989], [-1.539, 4.618, -5.99], [-1.54, 3.08, -4.898], [-1.537, 6.159, -4.902], [-1.542, 9.237, -4.901], [-4.619, 6.159, -4.899], [1.541, 3.081, -4.901], [1.537, 6.159, -4.902], [3.079, 6.157, -3.81], [0.0, 3.079, -3.81], [0.0, 6.157, -3.81], [0.0, 9.236, -3.81], [-3.079, 6.157, -3.81], [-3.079, 9.236, -3.81], [0.0, 1.539, -2.721], [0.0, 4.618, -2.721], [0.0, 7.696, -2.721], [-3.079, 4.618, -2.721], [-3.079, 7.696, -2.721], [-3.079, 10.775, -2.721], [-1.539, 10.775, -1.633], [-4.618, 7.696, -1.633], [1.539, 4.618, -1.633], [1.539, 7.696, -1.633], [-1.539, 4.618, -1.633], [-1.539, 7.696, -1.633], [-4.618, 6.157, -0.544], [1.539, 3.079, -0.544], [1.539, 6.157, -0.544], [-1.539, 3.079, -0.544], [-1.539, 6.157, -0.544], [-1.539, 9.236, -0.544], [0.0, 9.236, 0.544], [-3.079, 6.157, 0.544], [-3.079, 9.236, 0.544], [3.079, 6.157, 0.544], [0.0, 3.079, 0.544], [0.0, 6.157, 0.544], [-3.079, 4.618, 1.633], [-3.079, 7.696, 1.633], [-3.079, 10.775, 1.633], [0.0, 1.539, 1.633], [0.0, 4.618, 1.633], [0.0, 7.696, 1.633], [1.539, 7.696, 2.721], [-1.539, 4.618, 2.721], [-1.539, 7.696, 2.721], [-1.539, 10.775, 2.721], [-4.618, 7.696, 2.721], [1.539, 4.618, 2.721], [-1.539, 3.079, 3.81], [-1.539, 6.157, 3.81], [-1.539, 9.236, 3.81], [-4.618, 6.157, 3.81], [1.539, 3.079, 3.81], [1.539, 6.157, 3.81], [3.078, 6.154, 4.9], [0.001, 3.078, 4.9], [0.001, 6.156, 4.9], [0.0, 9.233, 4.9], [-3.078, 6.156, 4.901], [-3.078, 9.233, 4.9], [-3.078, 4.614, 5.989], [-0.0, 1.538, 5.987], [-3.08, 10.769, 5.991], [0.001, 4.618, 5.992], [-3.078, 7.696, 5.992], [0.001, 7.692, 5.991], [-4.62, 7.697, 7.078], [-1.539, 10.77, 7.078], [-1.539, 4.615, 7.08], [-1.536, 1.535, 7.081], [-1.537, 7.694, 7.082], [1.54, 4.613, 7.085], [-4.619, 6.156, 8.162], [-1.553, 6.151, 8.173], [-1.536, 3.076, 8.171], [1.554, 6.154, 8.176], [-1.526, 9.233, 8.176], [1.525, 3.072, 8.18], [-0.0, 6.149, 9.239], [-3.078, 9.227, 9.242], [-3.103, 6.154, 9.265], [-6.132, 6.159, 9.273], [-3.056, 3.079, 9.273], [-0.02, 3.067, 9.282], [-3.053, 10.763, 10.318], [0.026, 7.684, 10.317], [-3.101, 7.69, 10.334], [-0.029, 4.611, 10.348], [-3.089, 4.625, 10.389], [0.008, 1.538, 10.408], [1.558, 4.666, 11.384], [-1.527, 7.706, 11.393], [-1.548, 4.884, 11.473], [1.521, 7.445, 11.476], [-1.56, 10.562, 11.495], [-4.59, 7.856, 11.53], [-4.376, 9.487, 13.221], [-1.221, 6.368, 13.221], [-3.03, 4.576, 13.419], [0.662, 8.325, 13.427], [-2.415, 11.401, 13.449], [0.016, 1.548, 13.467], [-3.723, 7.07, 13.472], [-1.845, 8.94, 13.525], [1.301, 5.888, 13.53], [-0.724, 3.931, 13.604], [-0.744, 7.797, 15.447], [-0.166, 5.351, 15.479], [2.341, 4.72, 15.462], [-3.236, 8.43, 15.506], [-5.059, 6.586, 15.505], [-2.596, 5.974, 15.494], [-2.0, 3.501, 15.524], [-1.352, 10.305, 15.513], [1.719, 7.229, 15.542], [0.514, 2.863, 15.587], [-2.777, 9.858, 17.524], [0.304, 6.782, 17.525], [0.919, 4.346, 17.536], [-2.159, 7.403, 17.518], [2.766, 6.162, 17.546], [-0.332, 9.232, 17.552], [-4.613, 8.016, 17.57], [-1.543, 4.947, 17.538], [-0.939, 2.497, 17.568], [-4.004, 5.568, 17.541], [-3.558, 6.984, 19.57], [-0.482, 3.911, 19.569], [0.124, 1.448, 19.581], [-2.953, 4.525, 19.57], [-4.18, 9.461, 19.586], [-1.104, 6.373, 19.572], [-2.321, 11.299, 19.577], [0.749, 8.22, 19.586], [1.357, 5.77, 19.589], [-1.728, 8.84, 19.584], [-1.267, 10.254, 21.601], [1.811, 7.177, 21.606], [2.43, 4.735, 21.608], [-0.652, 7.808, 21.606], [-4.966, 6.577, 21.615], [-1.889, 3.499, 21.614], [-3.125, 8.424, 21.623], [-0.046, 5.346, 21.622], [0.564, 2.89, 21.621], [-2.514, 5.967, 21.616]]}, "structure_relaxed_in_r2scan": {"lattice_angstrom": [[3.079, 6.157, 0.0], [-6.157, 6.157, 0.0], [-3.182, -0.391, 38.001]], "species": ["Ni", "Ni", "Ni", "Ni", "Mo", "Mo", "Ni", "Ni", "Ni", "Ni", "Mo", "Mo", "Ni", "Ni", "Ni", "Ni", "Ni", "Ni", "Ni", "Ni", "Si", "Si", "Si", "Si", "Si", "Si", "C", "C", "C", "C", "C", "C", "Si", "Si", "Si", "Si", "Si", "Si", "C", "C", "C", "C", "C", "C", "Si", "Si", "Si", "Si", "Si", "Si", "C", "C", "C", "C", "C", "C", "Si", "Si", "Si", "Si", "Si", "Si", "C", "C", "C", "C", "C", "C", "Si", "Si", "Si", "Si", "Si", "Si", "C", "C", "C", "C", "C", "C", "Si", "Si", "Si", "Si", "Si", "Si", "C", "C", "C", "C", "C", "C", "Si", "Si", "Si", "Si", "Si", "Si", "C", "C", "C", "C", "C", "C", "Si", "Si", "Si", "Si", "Si", "Si", "C", "C", "C", "C", "C", "C", "Si", "Si", "Si", "Si", "Si", "Si", "C", "C", "C", "C", "C", "C", "Si", "Si", "Si", "Si", "Si", "Si", "C", "C", "C", "C", "C", "C", "Si", "Si", "Si", "Si", "Si", "Si", "Ni", "Ni", "Ni", "Ni", "Ni", "Ni", "Ni", "Mo", "Mo", "Si", "Ni", "Ni", "Ni", "Ni", "Ni", "Mo", "Ni", "Ni", "Ni", "Mo", "Ni", "Ni", "Ni", "Ni", "Mo", "Mo", "Ni", "Ni", "Ni", "Ni", "Ni", "Ni", "Ni", "Ni", "Mo", "Mo", "Ni", "Ni", "Ni", "Ni", "Ni", "Ni", "Ni", "Ni", "Mo", "Mo", "Ni", "Ni", "Ni", "Ni"], "cartesian_positions_angstrom": [[-1.93, 10.889, -14.4], [1.147, 7.81, -14.402], [-3.807, 9.005, -14.359], [-0.726, 5.926, -14.361], [0.517, 1.03, -14.358], [-2.56, 4.107, -14.357], [-3.166, 6.587, -14.339], [-0.088, 3.508, -14.342], [1.69, 5.351, -14.32], [-1.388, 8.43, -14.319], [-3.322, 10.474, -12.45], [-0.243, 7.396, -12.45], [0.916, 2.448, -12.326], [-2.161, 5.526, -12.326], [-4.585, 6.167, -12.311], [-1.506, 3.088, -12.311], [2.173, 6.781, -12.288], [-0.905, 9.861, -12.287], [-2.8, 7.964, -12.128], [0.278, 4.886, -12.128], [-4.425, 7.7, -10.431], [-1.346, 4.621, -10.431], [-1.79, 10.762, -10.363], [1.288, 7.684, -10.363], [-1.482, 7.703, -10.302], [1.597, 4.624, -10.301], [-1.536, 3.084, -9.294], [-4.615, 6.163, -9.294], [-4.619, 9.205, -9.244], [-1.54, 6.126, -9.245], [-1.546, 9.253, -9.22], [1.533, 6.175, -9.22], [-0.002, 3.051, -8.18], [-3.08, 6.13, -8.18], [-3.077, 3.106, -8.171], [0.002, 0.027, -8.171], [-3.084, 9.227, -8.145], [-0.005, 6.148, -8.145], [-3.079, 10.784, -7.084], [-3.08, 7.679, -7.081], [-0.002, 4.6, -7.081], [-0.0, 7.706, -7.085], [-0.001, 1.54, -7.066], [-3.079, 4.618, -7.066], [1.538, 4.617, -5.993], [-1.54, 7.696, -5.993], [-4.617, 7.693, -5.987], [-1.543, 1.538, -5.988], [-4.621, 4.617, -5.988], [-1.538, 4.615, -5.986], [-1.54, 3.076, -4.897], [-1.536, 6.157, -4.9], [-1.542, 9.234, -4.9], [-4.619, 6.155, -4.897], [1.543, 3.078, -4.9], [1.536, 6.155, -4.9], [3.079, 6.157, -3.81], [0.0, 3.079, -3.81], [0.0, 6.157, -3.81], [0.0, 9.236, -3.81], [-3.079, 6.157, -3.81], [-3.079, 9.236, -3.81], [0.0, 1.539, -2.721], [0.0, 4.618, -2.721], [0.0, 7.696, -2.721], [-3.079, 4.618, -2.721], [-3.079, 7.696, -2.721], [-3.079, 10.775, -2.721], [-1.539, 10.775, -1.633], [-4.618, 7.696, -1.633], [1.539, 4.618, -1.633], [1.539, 7.696, -1.633], [-1.539, 4.618, -1.633], [-1.539, 7.696, -1.633], [-4.618, 6.157, -0.544], [1.539, 3.079, -0.544], [1.539, 6.157, -0.544], [-1.539, 3.079, -0.544], [-1.539, 6.157, -0.544], [-1.539, 9.236, -0.544], [0.0, 9.236, 0.544], [-3.079, 6.157, 0.544], [-3.079, 9.236, 0.544], [3.079, 6.157, 0.544], [0.0, 3.079, 0.544], [0.0, 6.157, 0.544], [-3.079, 4.618, 1.633], [-3.079, 7.696, 1.633], [-3.079, 10.775, 1.633], [0.0, 1.539, 1.633], [0.0, 4.618, 1.633], [0.0, 7.696, 1.633], [1.539, 7.696, 2.721], [-1.539, 4.618, 2.721], [-1.539, 7.696, 2.721], [-1.539, 10.775, 2.721], [-4.618, 7.696, 2.721], [1.539, 4.618, 2.721], [-1.539, 3.079, 3.81], [-1.539, 6.157, 3.81], [-1.539, 9.236, 3.81], [-4.618, 6.157, 3.81], [1.539, 3.079, 3.81], [1.539, 6.157, 3.81], [3.079, 6.155, 4.9], [0.0, 3.078, 4.899], [0.001, 6.156, 4.899], [0.0, 9.232, 4.9], [-3.078, 6.156, 4.9], [-3.078, 9.234, 4.898], [-3.076, 4.614, 5.987], [0.001, 1.538, 5.987], [-3.077, 10.769, 5.99], [0.003, 4.618, 5.99], [-3.076, 7.698, 5.99], [0.002, 7.691, 5.991], [-4.618, 7.697, 7.075], [-1.536, 10.768, 7.076], [-1.537, 4.614, 7.077], [-1.536, 1.533, 7.08], [-1.536, 7.693, 7.082], [1.542, 4.613, 7.083], [-4.615, 6.155, 8.152], [-1.548, 6.149, 8.169], [-1.532, 3.074, 8.163], [1.555, 6.152, 8.176], [-1.522, 9.232, 8.175], [1.528, 3.073, 8.174], [0.0, 6.149, 9.236], [-3.077, 9.227, 9.237], [-3.102, 6.156, 9.257], [-6.123, 6.155, 9.262], [-3.048, 3.074, 9.266], [-0.018, 3.066, 9.276], [-3.044, 10.764, 10.315], [0.03, 7.684, 10.316], [-3.098, 7.688, 10.328], [-0.02, 4.608, 10.345], [-3.084, 4.623, 10.377], [0.014, 1.532, 10.397], [1.57, 4.686, 11.387], [-1.524, 7.734, 11.394], [-1.543, 4.869, 11.467], [1.532, 7.421, 11.47], [-1.544, 10.543, 11.488], [-4.591, 7.848, 11.516], [-4.371, 9.495, 13.227], [-1.214, 6.383, 13.211], [-3.029, 4.589, 13.426], [0.674, 8.324, 13.386], [-2.404, 11.398, 13.425], [-0.007, 1.555, 13.48], [-3.743, 7.08, 13.464], [-1.86, 8.941, 13.547], [1.272, 5.876, 13.566], [-0.743, 3.941, 13.61], [-0.746, 7.807, 15.427], [-0.198, 5.366, 15.472], [2.332, 4.734, 15.449], [-3.25, 8.443, 15.5], [-5.09, 6.585, 15.502], [-2.632, 5.99, 15.499], [-2.011, 3.504, 15.516], [-1.358, 10.306, 15.524], [1.717, 7.233, 15.546], [0.496, 2.876, 15.604], [-2.792, 9.866, 17.526], [0.291, 6.795, 17.525], [0.914, 4.359, 17.533], [-2.158, 7.419, 17.514], [2.754, 6.167, 17.562], [-0.338, 9.242, 17.565], [-4.63, 8.011, 17.557], [-1.557, 4.948, 17.529], [-0.942, 2.503, 17.558], [-4.008, 5.57, 17.536], [-3.565, 6.994, 19.564], [-0.491, 3.917, 19.565], [0.125, 1.452, 19.589], [-2.954, 4.529, 19.578], [-4.19, 9.469, 19.583], [-1.11, 6.383, 19.569], [-2.329, 11.301, 19.567], [0.741, 8.223, 19.576], [1.351, 5.772, 19.585], [-1.733, 8.842, 19.58], [-1.275, 10.266, 21.608], [1.804, 7.188, 21.612], [2.439, 4.748, 21.604], [-0.643, 7.823, 21.602], [-4.963, 6.587, 21.608], [-1.887, 3.51, 21.607], [-3.13, 8.434, 21.617], [-0.052, 5.355, 21.617], [0.569, 2.894, 21.614], [-2.509, 5.971, 21.608]]}}, {"contact_face": "(211)", "contact_strains_percent": [4.0, -0.6], "area_angstrom2": 56.9, "formula": "C54Mo10Ni49Si61", "electron_barrier_eV": 0.74, "hole_barrier_eV": 1.48, "interface_energy_J_per_m2": 1.23, "rough_electron_barriers_at_the_semiconductors_upper_and_lower_faces_from_the_field_in_its_middle_eV": [0.91, 0.58], "k_mesh": [4, 4, 1], "largest_force_eV_per_angstrom": 0.101, "relaxation_settled": true, "thickest_mixed_layer_angstrom": 1.0, "contact_atoms": 59, "contact_atoms_over_3.6_angstrom_from_the_semiconductors": 31, "structure_from_the_learned_potential": {"lattice_angstrom": [[3.079, 6.157, 0.0], [-6.157, 6.157, 0.0], [2.849, 0.688, 33.608]], "species": ["Ni", "Ni", "Ni", "Ni", "Ni", "Ni", "Ni", "Ni", "Mo", "Mo", "Ni", "Ni", "Ni", "Ni", "Ni", "Ni", "Ni", "Ni", "Si", "Si", "Si", "Si", "Si", "Si", "C", "C", "C", "C", "C", "C", "Si", "Si", "Si", "Si", "Si", "Si", "C", "C", "C", "C", "C", "C", "Si", "Si", "Si", "Si", "Si", "Si", "C", "C", "C", "C", "C", "C", "Si", "Si", "Si", "Si", "Si", "Si", "C", "C", "C", "C", "C", "C", "Si", "Si", "Si", "Si", "Si", "Si", "C", "C", "C", "C", "C", "C", "Si", "Si", "Si", "Si", "Si", "Si", "C", "C", "C", "C", "C", "C", "Si", "Si", "Si", "Si", "Si", "Si", "C", "C", "C", "C", "C", "C", "Si", "Si", "Si", "Si", "Si", "Si", "C", "C", "C", "C", "C", "C", "Si", "Si", "Si", "Si", "Si", "Si", "C", "C", "C", "C", "C", "C", "Si", "Si", "Si", "Si", "Si", "Si", "Ni", "Ni", "Ni", "Ni", "Ni", "Ni", "Ni", "Si", "Ni", "Ni", "Mo", "Mo", "Ni", "Ni", "Ni", "Ni", "Ni", "Ni", "Ni", "Ni", "Mo", "Mo", "Ni", "Ni", "Ni", "Ni", "Ni", "Ni", "Ni", "Ni", "Mo", "Mo", "Ni", "Ni", "Ni", "Ni", "Ni", "Ni", "Ni", "Ni", "Mo", "Mo"], "cartesian_positions_angstrom": [[-3.941, 7.296, -14.611], [-0.863, 4.219, -14.613], [-0.288, 0.732, -14.304], [-3.365, 3.813, -14.307], [-2.823, 9.499, -13.933], [0.256, 6.421, -13.933], [0.954, 2.913, -13.431], [-2.125, 5.992, -13.439], [-4.775, 5.46, -13.045], [-1.696, 2.382, -13.046], [-1.114, 8.303, -12.656], [1.964, 5.224, -12.655], [-3.445, 7.583, -12.162], [-0.368, 4.507, -12.163], [0.133, 1.174, -11.961], [-2.944, 4.255, -11.962], [-2.852, 9.815, -11.558], [0.227, 6.738, -11.559], [-1.642, 7.7, -10.488], [1.436, 4.621, -10.487], [-4.632, 7.692, -10.313], [-1.552, 4.614, -10.313], [-4.428, 4.668, -10.328], [-1.35, 1.589, -10.327], [-1.546, 9.223, -9.294], [1.532, 6.144, -9.292], [-1.562, 6.185, -9.282], [1.517, 3.107, -9.281], [-4.598, 6.163, -9.214], [-1.52, 3.084, -9.214], [-0.004, 6.172, -8.193], [-3.082, 9.251, -8.194], [-3.083, 12.303, -8.177], [-0.005, 9.223, -8.177], [-3.069, 6.17, -8.146], [0.009, 3.092, -8.146], [-3.082, 10.773, -7.085], [-0.004, 7.694, -7.084], [-3.079, 4.613, -7.084], [-3.08, 7.715, -7.083], [0.001, 1.535, -7.084], [-0.0, 4.636, -7.082], [-1.54, 10.775, -5.992], [1.539, 7.698, -5.992], [-1.541, 7.702, -5.99], [-4.618, 7.697, -5.989], [1.539, 4.623, -5.989], [-1.54, 4.62, -5.99], [-1.539, 3.08, -4.901], [-1.541, 6.16, -4.901], [-1.539, 9.238, -4.9], [-4.617, 6.157, -4.901], [1.537, 3.081, -4.901], [1.54, 6.16, -4.9], [3.079, 6.157, -3.81], [0.0, 3.079, -3.81], [0.0, 6.157, -3.81], [0.0, 9.236, -3.81], [-3.079, 6.157, -3.81], [-3.079, 9.236, -3.81], [0.0, 1.539, -2.721], [0.0, 4.618, -2.721], [0.0, 7.696, -2.721], [-3.079, 4.618, -2.721], [-3.079, 7.696, -2.721], [-3.079, 10.775, -2.721], [-1.539, 10.775, -1.633], [-4.618, 7.696, -1.633], [1.539, 4.618, -1.633], [1.539, 7.696, -1.633], [-1.539, 4.618, -1.633], [-1.539, 7.696, -1.633], [-4.618, 6.157, -0.544], [1.539, 3.079, -0.544], [1.539, 6.157, -0.544], [-1.539, 3.079, -0.544], [-1.539, 6.157, -0.544], [-1.539, 9.236, -0.544], [0.0, 9.236, 0.544], [-3.079, 6.157, 0.544], [-3.079, 9.236, 0.544], [3.079, 6.157, 0.544], [0.0, 3.079, 0.544], [0.0, 6.157, 0.544], [-3.079, 4.618, 1.633], [-3.079, 7.696, 1.633], [-3.079, 10.775, 1.633], [0.0, 1.539, 1.633], [0.0, 4.618, 1.633], [0.0, 7.696, 1.633], [1.539, 7.696, 2.721], [-1.539, 4.618, 2.721], [-1.539, 7.696, 2.721], [-1.539, 10.775, 2.721], [-4.618, 7.696, 2.721], [1.539, 4.618, 2.721], [-1.539, 3.079, 3.81], [-1.539, 6.157, 3.81], [-1.539, 9.236, 3.81], [-4.618, 6.157, 3.81], [1.539, 3.079, 3.81], [1.539, 6.157, 3.81], [3.08, 6.156, 4.902], [-0.001, 3.075, 4.902], [0.001, 6.155, 4.899], [0.001, 9.235, 4.901], [-3.08, 6.156, 4.897], [-3.078, 9.234, 4.904], [0.014, 7.692, 5.989], [-3.086, 4.622, 5.986], [-0.006, 4.614, 5.99], [-3.084, 7.689, 5.991], [-0.006, 1.536, 5.997], [-3.066, 10.777, 5.996], [-1.529, 7.69, 7.06], [1.544, 4.627, 7.067], [-1.557, 4.614, 7.076], [-4.628, 7.678, 7.086], [-4.605, 4.625, 7.104], [1.543, 7.691, 7.107], [1.54, 3.079, 8.126], [-1.546, 6.154, 8.134], [-1.5, 9.216, 8.15], [1.556, 6.138, 8.182], [-1.572, 3.09, 8.191], [-4.639, 6.161, 8.225], [-3.057, 9.232, 9.176], [0.004, 3.172, 9.22], [-0.019, 6.123, 9.245], [-3.057, 6.251, 9.286], [-0.007, 9.146, 9.397], [-3.097, 12.263, 9.412], [-0.446, 1.677, 10.84], [-3.642, 4.63, 10.863], [-2.863, 7.892, 10.88], [0.286, 4.667, 10.926], [-3.038, 10.461, 11.051], [0.183, 7.418, 11.056], [-1.776, 5.89, 11.197], [1.341, 2.772, 11.443], [-4.738, 6.502, 11.93], [-1.69, 3.436, 11.954], [1.984, 6.03, 12.412], [-1.096, 9.047, 12.398], [-0.414, 5.596, 12.985], [-3.448, 8.661, 13.069], [-3.032, 5.111, 13.216], [0.05, 2.043, 13.242], [-2.404, 10.846, 13.555], [0.672, 7.762, 13.576], [1.259, 4.193, 14.044], [-1.814, 7.236, 14.061], [-4.355, 6.808, 14.463], [-1.278, 3.765, 14.446], [2.368, 6.36, 14.836], [-0.718, 9.445, 14.828], [-0.1, 5.939, 15.32], [-3.188, 9.015, 15.358], [-2.631, 5.46, 15.678], [0.453, 2.39, 15.67], [-2.052, 11.164, 16.054], [1.034, 8.097, 16.05], [-1.467, 7.643, 16.508], [1.606, 4.564, 16.508], [-3.989, 7.187, 16.893], [-0.907, 4.117, 16.889], [-0.335, 0.583, 17.272], [-3.415, 3.66, 17.272], [0.272, 6.285, 17.752], [-2.806, 9.361, 17.766], [-2.24, 5.842, 18.109], [0.839, 2.764, 18.107], [-1.698, 2.313, 18.489], [-4.779, 5.388, 18.493]]}, "structure_relaxed_in_r2scan": {"lattice_angstrom": [[3.079, 6.157, 0.0], [-6.157, 6.157, 0.0], [2.911, 0.573, 33.642]], "species": ["Ni", "Ni", "Ni", "Ni", "Ni", "Ni", "Ni", "Ni", "Mo", "Mo", "Ni", "Ni", "Ni", "Ni", "Ni", "Ni", "Ni", "Ni", "Si", "Si", "Si", "Si", "Si", "Si", "C", "C", "C", "C", "C", "C", "Si", "Si", "Si", "Si", "Si", "Si", "C", "C", "C", "C", "C", "C", "Si", "Si", "Si", "Si", "Si", "Si", "C", "C", "C", "C", "C", "C", "Si", "Si", "Si", "Si", "Si", "Si", "C", "C", "C", "C", "C", "C", "Si", "Si", "Si", "Si", "Si", "Si", "C", "C", "C", "C", "C", "C", "Si", "Si", "Si", "Si", "Si", "Si", "C", "C", "C", "C", "C", "C", "Si", "Si", "Si", "Si", "Si", "Si", "C", "C", "C", "C", "C", "C", "Si", "Si", "Si", "Si", "Si", "Si", "C", "C", "C", "C", "C", "C", "Si", "Si", "Si", "Si", "Si", "Si", "C", "C", "C", "C", "C", "C", "Si", "Si", "Si", "Si", "Si", "Si", "Ni", "Ni", "Ni", "Ni", "Ni", "Ni", "Ni", "Si", "Ni", "Ni", "Mo", "Mo", "Ni", "Ni", "Ni", "Ni", "Ni", "Ni", "Ni", "Ni", "Mo", "Mo", "Ni", "Ni", "Ni", "Ni", "Ni", "Ni", "Ni", "Ni", "Mo", "Mo", "Ni", "Ni", "Ni", "Ni", "Ni", "Ni", "Ni", "Ni", "Mo", "Mo"], "cartesian_positions_angstrom": [[-3.965, 7.301, -14.612], [-0.888, 4.221, -14.612], [-0.284, 0.71, -14.312], [-3.362, 3.787, -14.313], [-2.822, 9.5, -13.941], [0.258, 6.418, -13.94], [0.936, 2.91, -13.453], [-2.142, 5.988, -13.45], [-4.746, 5.438, -13.078], [-1.671, 2.357, -13.078], [-1.112, 8.299, -12.66], [1.969, 5.223, -12.659], [-3.464, 7.608, -12.168], [-0.381, 4.524, -12.165], [0.142, 1.147, -11.964], [-2.936, 4.222, -11.964], [-2.839, 9.832, -11.574], [0.239, 6.753, -11.573], [-1.627, 7.693, -10.477], [1.453, 4.614, -10.476], [-4.625, 7.691, -10.305], [-1.546, 4.613, -10.305], [-4.426, 4.667, -10.327], [-1.348, 1.588, -10.326], [-1.541, 9.22, -9.286], [1.537, 6.141, -9.285], [-1.562, 6.179, -9.268], [1.517, 3.1, -9.268], [-4.596, 6.16, -9.208], [-1.517, 3.082, -9.208], [-0.001, 6.171, -8.188], [-3.079, 9.25, -8.188], [-3.077, 12.296, -8.17], [0.001, 9.218, -8.171], [-3.071, 6.168, -8.137], [0.007, 3.089, -8.137], [-3.079, 10.771, -7.079], [-0.001, 7.692, -7.079], [-3.077, 4.609, -7.08], [-3.079, 7.714, -7.078], [0.001, 1.531, -7.08], [-0.0, 4.635, -7.078], [-1.538, 10.773, -5.989], [1.541, 7.695, -5.989], [-1.54, 7.701, -5.988], [-4.618, 7.696, -5.987], [1.539, 4.622, -5.988], [-1.539, 4.617, -5.987], [-1.538, 3.077, -4.901], [-1.542, 6.159, -4.902], [-1.538, 9.237, -4.899], [-4.617, 6.156, -4.901], [1.537, 3.08, -4.902], [1.54, 6.158, -4.899], [3.079, 6.157, -3.81], [0.0, 3.079, -3.81], [0.0, 6.157, -3.81], [0.0, 9.236, -3.81], [-3.079, 6.157, -3.81], [-3.079, 9.236, -3.81], [0.0, 1.539, -2.721], [0.0, 4.618, -2.721], [0.0, 7.696, -2.721], [-3.079, 4.618, -2.721], [-3.079, 7.696, -2.721], [-3.079, 10.775, -2.721], [-1.539, 10.775, -1.633], [-4.618, 7.696, -1.633], [1.539, 4.618, -1.633], [1.539, 7.696, -1.633], [-1.539, 4.618, -1.633], [-1.539, 7.696, -1.633], [-4.618, 6.157, -0.544], [1.539, 3.079, -0.544], [1.539, 6.157, -0.544], [-1.539, 3.079, -0.544], [-1.539, 6.157, -0.544], [-1.539, 9.236, -0.544], [0.0, 9.236, 0.544], [-3.079, 6.157, 0.544], [-3.079, 9.236, 0.544], [3.079, 6.157, 0.544], [0.0, 3.079, 0.544], [0.0, 6.157, 0.544], [-3.079, 4.618, 1.633], [-3.079, 7.696, 1.633], [-3.079, 10.775, 1.633], [0.0, 1.539, 1.633], [0.0, 4.618, 1.633], [0.0, 7.696, 1.633], [1.539, 7.696, 2.721], [-1.539, 4.618, 2.721], [-1.539, 7.696, 2.721], [-1.539, 10.775, 2.721], [-4.618, 7.696, 2.721], [1.539, 4.618, 2.721], [-1.539, 3.079, 3.81], [-1.539, 6.157, 3.81], [-1.539, 9.236, 3.81], [-4.618, 6.157, 3.81], [1.539, 3.079, 3.81], [1.539, 6.157, 3.81], [3.082, 6.166, 4.899], [-0.001, 3.089, 4.9], [-0.003, 6.166, 4.895], [0.001, 9.244, 4.9], [-3.081, 6.168, 4.897], [-3.08, 9.246, 4.899], [0.005, 7.703, 5.984], [-3.082, 4.635, 5.982], [-0.014, 4.635, 5.983], [-3.091, 7.709, 5.984], [-0.0, 1.552, 5.986], [-3.066, 10.788, 5.986], [-1.545, 7.715, 7.051], [1.538, 4.653, 7.044], [-1.56, 4.637, 7.082], [-4.63, 7.709, 7.088], [-4.601, 4.642, 7.092], [1.548, 7.711, 7.082], [1.52, 3.132, 8.121], [-1.569, 6.198, 8.144], [-1.507, 9.237, 8.148], [1.568, 6.166, 8.157], [-1.564, 3.094, 8.168], [-4.626, 6.176, 8.203], [-3.068, 9.313, 9.147], [-0.018, 3.17, 9.237], [-0.0, 6.2, 9.169], [-3.08, 6.238, 9.318], [0.004, 9.181, 9.349], [-3.079, 12.3, 9.37], [-0.087, 1.659, 10.898], [-3.218, 4.622, 10.914], [-3.55, 7.997, 10.773], [-0.309, 4.821, 10.82], [-2.781, 10.456, 11.068], [0.36, 7.407, 11.039], [-1.954, 6.541, 11.635], [1.133, 3.434, 11.783], [-4.656, 6.288, 12.031], [-1.614, 3.224, 12.077], [2.034, 5.93, 12.347], [-1.072, 8.917, 12.331], [-0.442, 5.415, 13.017], [-3.496, 8.459, 13.024], [-2.971, 4.938, 13.27], [0.121, 1.862, 13.289], [-2.42, 10.667, 13.575], [0.658, 7.577, 13.596], [1.276, 4.057, 14.088], [-1.795, 7.112, 14.093], [-4.322, 6.627, 14.507], [-1.255, 3.58, 14.503], [2.388, 6.223, 14.831], [-0.703, 9.3, 14.803], [-0.068, 5.782, 15.358], [-3.157, 8.868, 15.352], [-2.583, 5.324, 15.716], [0.5, 2.258, 15.703], [-2.027, 11.013, 16.09], [1.052, 7.947, 16.087], [-1.436, 7.514, 16.526], [1.648, 4.438, 16.547], [-3.944, 7.056, 16.918], [-0.868, 3.978, 16.924], [-0.301, 0.447, 17.292], [-3.383, 3.516, 17.289], [0.299, 6.164, 17.797], [-2.774, 9.238, 17.798], [-2.191, 5.704, 18.13], [0.889, 2.62, 18.129], [-1.653, 2.184, 18.518], [-4.729, 5.262, 18.516]]}}], "notes_on_the_results": {"notes": ["the search could add or remove atoms at the chemical potentials given, as if from a reservoir, and the interface energy includes what that gained; had the two crystals been their only source, with pure elements left over, the same cells would give 1.53 J/m², or less if those elements reacted in turn"]}, "run_times": ["structure search with the learned potential PET-MAD, 6 runs (174 to 252 atoms): 944 to 1,510 s each on 16 vCPUs (AMD EPYC).", "r²SCAN relaxation in our DFT code, 2 runs (174 to 196 atoms): 144 to 165 s each on 16 vCPUs (AMD EPYC).", "r²SCAN single point in our DFT code (196 atoms): 2,236 s on 16 vCPUs (AMD EPYC).", "r²SCAN single point in our DFT code (174 atoms): 182 s on 16 vCPUs (AMD EPYC)."]}